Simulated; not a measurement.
{"formula": "Ni(IO3)2·2H2O", "space_group": "Pbca", "property": "magnetic ground state among collinear orders", "method": {"name": "r²SCAN+rVV10", "program": "dft", "known_error": "On insulators without a U in our tests, it told rightly whether a magnet has a net moment or is an antiferromagnet in 124 of 135, missed measured ordered moments by 0.4 μB on average, and gave an order to 9 of 22 that really have none. Its competing phases and elements may have used any of our builds. Put on one zero, their energies agreed within 0.13 meV per atom in nine of ten, but about one magnetic run in fifty ended in another state."}, "notes": ["The moments are spins alone, and a site's is that within a sphere whose radius is about 0.4 of its atom's shortest bond.", "A label such as O1 counts that element's sites, in the structure's order.", "The values with spin–orbit coupling rest on a further run, with no atom moved and the spins started along c. All the others leave it out.", "Without a U, the gap in r²SCAN+rVV10 of a compound with moments on an open d shell can be several times too narrow."], "caution": "Some of these results are doubtful; see the notes after them.", "structure": {"cell": {"a": 6.508, "b": 9.048, "c": 11.988}, "sites": [["Ni", "4a", 0, 0, 0], ["H", "8c", 0.2743, 0.0669, 0.1473], ["H", "8c", 0.249, 0.6053, 0.645], ["I", "8c", 0.2149, 0.2252, 0.3649], ["O", "8c", 0.0527, 0.7104, 0.4492], ["O", "8c", 0.1725, 0.7222, 0.2265], ["O", "8c", 0.1758, 0.0761, 0.8719], ["O", "8c", 0.2413, 0.0183, 0.5971]], "relaxed_in": "r²SCAN+rVV10", "starting_structure": "a measured one from the Crystallography Open Database"}, "values": {"magnetic_order": "antiferromagnetic", "kind_of_order_is_decided_in_this_method": true, "net_moment_μB_per_formula_unit": 0.0, "site_moments_μB": {"Ni": [1.66, -1.66], "O1": [0.04, -0.04], "O3": [0.03, -0.03]}, "with_spin_orbit": {"sizes_of_spin_moments_μB": {"Ni": 1.66}}, "without_it_on_the_same_k_points": {"sizes_of_spin_moments_μB": {"Ni": 1.66}}, "list_of_orders": [{"order": "the ground state's order (spins opposed in all of the Ni–Ni pairs at 5.57 Å and none at 6.82 Å)", "energy_meV_per_magnetic_atom": -1.0}, {"order": "spins opposed in all of the Ni–Ni pairs at 5.57 Å and half at 6.82 Å", "energy_meV_per_magnetic_atom": -1.0}, {"order": "spins opposed in all of the Ni–Ni pairs at 5.57 Å and all at 6.82 Å", "energy_meV_per_magnetic_atom": -0.9}, {"order": "spins opposed in half of the Ni–Ni pairs at 5.57 Å and all at 6.82 Å", "energy_meV_per_magnetic_atom": -0.5}, {"order": "parallel spins", "energy_meV_per_magnetic_atom": 0}]}, "ground_state": {"method": "r²SCAN+rVV10", "program": "dft", "energy_above_hull_meV_per_atom": 0}, "notes_on_the_results": {"notes": ["By their coarse meshes of k-points, the list's energies can be several meV off.", "Spins are opposed in all of the Ni–Ni pairs at 5.57 Å and in none at 6.51 Å. The spins form alternating (010) layers, 4.5 Å apart.", "This is the lowest state found from 11 collinear starts. The list's distances and energies, per Ni, are from rougher runs with fewer k-points, on the structure relaxed from parallel spins. With the full k-points, and relaxed only where that promised a gain, this state lies 1.0 meV per Ni below parallel spins. Relaxing this order promised next to no gain, so its structure is the one to which the parallel start relaxed. The list leaves out further states, from −0.5 up."]}}